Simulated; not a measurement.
{"formula": "PbIn2ThTe4", "space_group": "P2/m", "property": "spin–orbit splittings at the band edges", "method": {"name": "r²SCAN with spin–orbit coupling", "program": "dft", "known_error": "In our tests on 11 semiconductors with no atom heavier than tellurium, r²SCAN's split-off energies were typically 5% under the measured ones (in Carrier and Wei, arXiv:cond-mat/0403409), while its gaps are usually too narrow, and its spin splittings have had only one test against measurement (Sakano et al., arXiv:1205.3005)."}, "notes": ["The bands, and so the gap, were made self-consistent with spin–orbit coupling, with no atom moved.", "The crystal has an inversion, which with time reversal keeps every level twofold, so no band's spins are split.", "Coordinates of k are in the reciprocal axes of the conventional cell.", "The remaining notes are on the crystal's structure and ground state.", "The ground state's two gaps alone don't show whether spin–orbit coupling has inverted the bands.", "Without spin–orbit coupling, the gap in r²SCAN+rVV10 of a compound of Pb, Bi or Po can be far wider than the real one, as it is in PbTe and Bi₂Te₃.", "With spin–orbit coupling a gap in r²SCAN+rVV10 is usually too narrow, unless the bands are inverted, so it needn't be nearer the real one than the gap without."], "caution": "Some of these results are doubtful; see the notes after them.", "values": {"r²SCAN_gap_without_the_coupling_eV": 0.53, "r²SCAN_gap_with_the_coupling_eV": 0.29, "valence_top_at": "zone-boundary point k = (0.5, 0, −0.5)", "conduction_bottom_at": "zone-boundary point k = (0.5, 0.5, −0.5)", "valence_spin_splitting_meV": 0, "valence_spin_splitting_coefficient_α_eV_Å": 0, "conduction_spin_splitting_meV": 0, "conduction_spin_splitting_coefficient_α_eV_Å": 0}, "structure": {"cell": {"a": 7.878, "b": 4.546, "c": 8.297, "beta": 108.07}, "sites": [["Pb", "1a", 0, 0, 0], ["In", "1f", 0, 0.5, 0.5], ["In", "1g", 0.5, 0, 0.5], ["Th", "1e", 0.5, 0.5, 0], ["Te", "2m", 0.2674, 0, 0.7694], ["Te", "2n", 0.2582, 0.5, 0.234]], "relaxed_in": "r²SCAN+rVV10", "starting_structure": "a calculated one from the Alexandria database"}, "ground_state": {"method": "r²SCAN+rVV10", "program": "dft", "energy_above_hull_meV_per_atom": 50, "magnetic_order": "none"}, "notes_on_the_results": {"notes": ["In so narrow a gap the coupling may have inverted the bands, which this calculation doesn't check.", "Without the coupling, neither edge is a threefold level that lies clear of the other bands, so no split-off energy is given."]}, "run_times": {"this_property": ["r²SCAN single point, 2 runs (8 atoms): 10 s (32 k-points) and 23 s (140 k-points) on 4 vCPUs (Intel Xeon).", "r²SCAN single point with band energies (8 atoms, 80 k-points, bands at 137 k-points): 13 s on 16 vCPUs (Intel Xeon).", "r²SCAN single point with band energies (8 atoms, 80 k-points, bands at 15 k-points): 21 s on 4 vCPUs (Intel Xeon).", "r²SCAN+SOC single point with band energies (8 atoms, 54 k-points, with a search for the band edges over many further k-points): 22 s on 16 vCPUs (Intel Xeon).", "Together these used 13 vCPU-minutes."]}}